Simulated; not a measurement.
{"material": "amorphous SiO₂/largely crystalline HfO₂ with an oxide layer of 50% Ge and 50% Lu, at 10.9×10¹⁴ cations/cm²", "family": "thinner and thicker dipole layers between amorphous silica and largely crystalline hafnia", "design": {"dopant": "Ge", "codopant": "Lu", "share": 50, "cations": 12}, "added_cations_1e14_per_cm2": {"Ge": 5.44, "Lu": 5.44}, "method": "Learned potentials made this structure. NEP89 quenched the two films, and PET-MAD relaxed them, and then, with every mass set to 25 u, melted the middle of the stack at 5000 K, held it at 3200 K for 4.5 ps, cooled it to 1400 K in 9 ps and then to 100 K, and relaxed it. r²SCAN at 500 eV (PAW, Γ point, dipole correction) then relaxed it for up to 12 steps, towards 0.12 eV/Å. Atoms tagged 0 stayed where the potentials put them, and those tagged 2 moved as one body. The undoped stacks' and crystalline oxides' values were calculated beforehand in the DFT code, with the same PAW files. A threshold shift is the vacuum step of a blank, which is the same stack with a layer of HfO₂, less this stack's. The blank's layer has as many cations as this one. What HSE06 adds to the blank is taken from a blank with eight. No cell was tested for whether bonds still join the silica to the hafnia.", "check_against_measurements": "At this dose the method failed its check. With La, Al and Y, mean shifts from the blank were 0.37 V off, where predicting no shift gives 0.29, though the three came out in the measured order. From the stack with no layer, which wasn't the check's zero, they were 0.20 V off. The measured values were interpolated or scaled from other doses, and the other elements and quantities are unchecked at this one. No measured shift was compared for Ge. No measured shift was compared for Lu.", "limits": "There is no silicon channel, gate metal or fixed charge, and the layer was put at the interface by hand. The potentials have no explicit long-range electrostatics. PET-MAD's energies favour large dipoles more than r²SCAN's do, so it probably exaggerates differences between layers. The slab's free faces can set its gap. The melt's height is fixed by an assumed volume for each oxide, which the added thickness mostly repeats.", "note": "This is one small glass. Its step scatters from glass to glass by 0.6 to 1.2 V, depending on the layer, so only the mean of many is a prediction. A state's shares are as the DFT code divides it among the atoms, and another division would give other shares.", "zero_of_the_shifts": "The blank only adds HfO₂ to HfO₂, which should shift nothing, yet its vacuum step lies 0.41 ± 0.05 V from that of the stack with no layer, for an unknown cause. So the zero of these shifts is unsure by about that much, and those from the blank were mostly more negative than the measured ones. This layer's mean shift is negative from the blank and positive from the stack with no layer, so the calculation doesn't show which way it moves a threshold.", "threshold_shift_of_all_cells_V": {"mean": -0.181, "standard_error": 0.082, "cells": 127, "mean_from_the_stack_with_no_layer": 0.219}, "r2SCAN": {"vacuum_step_hafnia_less_silica_eV": -0.722, "slab_gap_eV": 3.333, "highest_filled_state_shares": {"O": 0.87, "Si": 0.0, "Hf": 0.0, "Ge": 0.01, "Lu": 0.11}, "lowest_empty_state_shares": {"O": 0.63, "Si": 0.05, "Hf": 0.06, "Ge": 0.16, "Lu": 0.1}, "threshold_shift_V": -1.155, "largest_force_left_eV_per_angstrom": 0.108, "dopants": {"Ge": {"effective_coordination_number": 4.27, "oxygen_bond_angstrom": 1.78, "share_of_its_oxygens_on_Si": 0.27, "share_of_its_oxygens_on_Hf": 0.32}, "Lu": {"effective_coordination_number": 4.99, "oxygen_bond_angstrom": 2.201, "share_of_its_oxygens_on_Si": 0.32, "share_of_its_oxygens_on_Hf": 0.5}}, "Si_O_Si_bridges": 42, "oxygens_on_one_Si": 12, "O_O_bonds": 0}, "structure_from_the_learned_potentials": {"cell_angstrom": [10.5, 10.5, 30.0], "elements": "O O O O O O Si O O O O Si O Si O O O O O O Si Si O O O Si O O Si Si O O Si O O O Si Si O O O Si O Si O Si O O O O O Si Si Si O O Si Si O Si O Si O Si O O O Si O O O Si O O O Hf O O O Hf Hf Hf O O O Hf Hf O O O O O O O O O O O Hf O O Hf O Hf O Hf O O Hf Hf O O Hf O O Hf Hf Hf O O O O O Hf Hf Hf O O O O O O Hf O O O Hf Hf O O Hf Hf O O O Ge O O O Ge O O Lu Lu O Ge O O Ge O O Lu O O O Lu O O O O O Lu Ge O Lu O Ge", "tags": "100011010110110101000100011010111101001101001011100110001101101100100010121122221211212212122221111112212112212121122112222121111212211211122212111111111111111111111111111111111", "positions_angstrom": [[10.327, 5.332, 12.28], [0.661, 9.747, 7.994], [6.392, 0.08, 5.729], [7.056, 6.276, 7.619], [8.657, 0.441, 11.165], [6.609, 4.421, 9.524], [3.548, 4.322, 8.241], [10.485, 0.498, 12.971], [1.014, 5.761, 5.371], [2.164, 8.889, 10.247], [9.31, 8.009, 12.258], [2.032, 4.522, 5.67], [1.13, 4.158, 17.85], [6.213, 9.536, 9.702], [0.21, 8.219, 5.876], [8.533, 2.099, 9.269], [8.786, 9.761, 6.719], [3.56, 5.397, 9.416], [6.623, 9.384, 8.144], [3.448, 2.837, 8.888], [7.683, 5.137, 8.55], [3.581, 8.554, 10.993], [4.848, 4.446, 7.272], [6.923, 8.059, 5.794], [3.56, 4.6, 5.018], [10.321, 6.0, 9.313], [4.905, 4.462, 11.481], [0.083, 6.417, 7.783], [1.623, 10.1, 9.302], [8.781, 2.547, 7.744], [7.146, 8.763, 10.808], [2.35, 4.694, 11.678], [3.227, 0.16, 13.31], [2.374, 1.152, 12.332], [0.452, 0.403, 5.616], [0.338, 2.845, 11.83], [10.4, 6.648, 6.173], [6.131, 1.59, 6.297], [0.488, 4.561, 9.777], [4.06, 8.265, 16.212], [1.228, 3.154, 5.221], [0.829, 4.337, 11.349], [7.602, 1.926, 6.856], [0.953, 1.858, 6.182], [0.378, 7.034, 10.426], [5.069, 4.354, 5.665], [8.732, 5.868, 9.545], [4.751, 8.934, 9.943], [7.164, 2.713, 11.448], [2.431, 1.623, 6.792], [10.278, 2.245, 7.236], [0.846, 1.239, 11.827], [7.636, 1.472, 10.456], [3.51, 1.493, 7.984], [5.62, 2.829, 5.345], [5.017, 1.381, 7.45], [7.863, 6.017, 16.117], [6.472, 4.239, 11.14], [8.871, 6.285, 5.686], [3.666, 5.415, 11.037], [0.824, 0.641, 10.3], [7.275, 6.494, 6.028], [7.348, 5.115, 12.12], [0.114, 7.076, 12.048], [2.263, 4.556, 7.282], [8.531, 4.134, 7.612], [6.315, 0.649, 10.014], [10.399, 9.663, 6.549], [6.222, 5.468, 5.273], [3.064, 0.186, 8.793], [1.295, 7.427, 13.019], [7.186, 9.444, 6.608], [5.131, 1.884, 18.982], [4.076, 10.183, 24.969], [5.818, 9.611, 19.188], [9.413, 7.944, 20.842], [9.312, 2.536, 22.968], [7.572, 7.743, 24.924], [7.578, 10.185, 24.972], [5.824, 3.784, 24.552], [5.792, 2.824, 20.773], [7.575, 1.125, 23.447], [2.124, 1.388, 19.455], [7.398, 1.409, 20.965], [4.074, 2.49, 24.919], [7.846, 10.364, 19.116], [4.078, 6.37, 23.446], [9.325, 0.006, 23.158], [4.382, 6.376, 14.053], [4.073, 4.933, 24.977], [0.596, 9.122, 21.237], [2.318, 2.53, 22.967], [0.579, 4.93, 24.982], [9.32, 7.784, 22.966], [5.827, 0.007, 23.155], [7.471, 1.489, 17.743], [9.43, 6.591, 19.296], [7.599, 9.091, 17.477], [2.345, 2.695, 20.933], [7.623, 6.643, 21.292], [3.819, 3.98, 20.575], [5.828, 9.035, 24.544], [5.821, 2.533, 22.964], [4.299, 5.615, 19.35], [7.574, 4.934, 24.981], [9.223, 2.646, 20.814], [8.97, 7.085, 15.798], [0.569, 2.488, 24.922], [9.322, 3.784, 24.556], [5.828, 8.18, 20.833], [5.827, 5.254, 23.162], [2.272, 6.163, 19.519], [7.575, 6.373, 23.452], [4.246, 6.648, 21.229], [2.009, 9.1, 19.203], [2.329, 9.032, 24.545], [0.579, 6.367, 23.449], [5.753, 8.231, 17.46], [2.757, 10.362, 17.309], [2.334, 7.779, 22.96], [7.568, 2.491, 24.925], [4.082, 7.74, 24.917], [9.327, 5.258, 23.169], [2.376, 7.824, 20.823], [4.075, 1.121, 23.444], [0.472, 5.235, 19.476], [0.673, 3.843, 20.884], [7.711, 9.152, 20.816], [0.497, 1.372, 21.412], [0.584, 7.738, 24.916], [6.097, 3.168, 16.26], [2.327, 5.252, 23.159], [9.326, 9.036, 24.549], [4.014, 9.147, 21.061], [0.549, 6.585, 21.308], [0.577, 10.179, 24.975], [7.699, 5.329, 19.647], [0.602, 0.068, 19.838], [3.972, 7.741, 18.574], [2.323, 0.004, 23.156], [0.574, 1.12, 23.449], [2.325, 3.783, 24.552], [7.963, 10.036, 13.577], [5.828, 7.782, 22.96], [4.255, 1.075, 14.178], [9.272, 0.546, 14.274], [6.161, 6.908, 19.137], [3.109, 2.376, 16.38], [7.584, 3.911, 21.176], [2.497, 4.008, 16.795], [3.748, 9.433, 12.361], [9.473, 1.206, 19.37], [8.248, 3.135, 16.568], [2.658, 7.235, 14.652], [5.957, 4.353, 19.368], [8.29, 9.391, 11.976], [4.118, 1.465, 21.323], [1.361, 7.83, 16.68], [3.471, 0.659, 15.826], [2.472, 10.036, 14.644], [3.715, 6.988, 11.368], [4.896, 5.048, 15.425], [5.116, 0.379, 16.626], [9.657, 9.248, 19.036], [8.824, 2.257, 14.537], [3.893, 0.133, 19.491], [9.805, 10.405, 15.755], [6.328, 6.612, 16.262], [3.956, 4.798, 17.518], [7.929, 4.797, 14.989], [8.027, 5.103, 17.458], [9.767, 8.638, 16.85], [2.723, 8.556, 17.477], [9.231, 3.964, 19.279], [8.696, 4.039, 13.188], [2.605, 5.02, 15.372], [5.767, 1.836, 17.344]]}, "structure_after_r2SCAN": {"cell_angstrom": [10.5, 10.5, 30.0], "elements": "O O O O O O Si O O O O Si O Si O O O O O O Si Si O O O Si O O Si Si O O Si O O O Si Si O O O Si O Si O Si O O O O O Si Si Si O O Si Si O Si O Si O Si O O O Si O O O Si O O O Hf O O O Hf Hf Hf O O O Hf Hf O O O O O O O O O O O Hf O O Hf O Hf O Hf O O Hf Hf O O Hf O O Hf Hf Hf O O O O O Hf Hf Hf O O O O O O Hf O O O Hf Hf O O Hf Hf O O O Ge O O O Ge O O Lu Lu O Ge O O Ge O O Lu O O O Lu O O O O O Lu Ge O Lu O Ge", "tags": "100011010110110101000100011010111101001101001011100110001101101100100010121122221211212212122221111112212112212121122112222121111212211211122212111111111111111111111111111111111", "positions_angstrom": [[10.321, 5.257, 12.205], [0.661, 9.747, 7.994], [6.392, 0.08, 5.729], [7.056, 6.276, 7.619], [8.635, 0.355, 11.114], [6.623, 4.375, 9.49], [3.548, 4.322, 8.241], [10.576, 0.376, 12.844], [1.014, 5.761, 5.371], [2.141, 8.846, 10.178], [9.282, 7.925, 12.161], [2.032, 4.522, 5.67], [1.046, 3.881, 17.381], [6.174, 9.49, 9.686], [0.21, 8.219, 5.876], [8.521, 2.057, 9.253], [8.786, 9.761, 6.719], [3.579, 5.384, 9.426], [6.623, 9.384, 8.144], [3.448, 2.837, 8.888], [7.683, 5.137, 8.55], [3.576, 8.503, 10.875], [4.848, 4.446, 7.272], [6.923, 8.059, 5.794], [3.56, 4.6, 5.018], [10.327, 5.956, 9.294], [4.918, 4.353, 11.408], [0.083, 6.417, 7.783], [1.626, 10.085, 9.273], [8.781, 2.547, 7.744], [7.064, 8.718, 10.822], [2.358, 4.631, 11.643], [3.309, 0.188, 13.086], [2.439, 1.196, 12.141], [0.452, 0.403, 5.616], [0.328, 2.796, 11.767], [10.4, 6.648, 6.173], [6.131, 1.59, 6.297], [0.488, 4.505, 9.719], [4.091, 7.957, 15.804], [1.228, 3.154, 5.221], [0.844, 4.287, 11.29], [7.602, 1.926, 6.856], [0.953, 1.858, 6.182], [0.414, 6.973, 10.392], [5.069, 4.354, 5.665], [8.738, 5.858, 9.539], [4.729, 8.817, 9.788], [7.175, 2.638, 11.419], [2.431, 1.623, 6.792], [10.278, 2.245, 7.236], [0.885, 1.204, 11.738], [7.619, 1.394, 10.42], [3.51, 1.493, 7.984], [5.62, 2.829, 5.345], [5.017, 1.381, 7.45], [7.872, 5.767, 15.752], [6.49, 4.176, 11.101], [8.871, 6.285, 5.686], [3.699, 5.372, 11.063], [0.8, 0.631, 10.217], [7.275, 6.494, 6.028], [7.408, 5.02, 12.061], [0.082, 6.992, 11.997], [2.263, 4.556, 7.282], [8.531, 4.134, 7.612], [6.269, 0.602, 10.007], [10.399, 9.663, 6.549], [6.222, 5.468, 5.273], [3.064, 0.186, 8.793], [1.27, 7.34, 12.952], [7.186, 9.444, 6.608], [5.244, 1.529, 18.628], [4.124, 9.831, 24.584], [5.871, 9.26, 18.811], [9.467, 7.614, 20.483], [9.361, 2.184, 22.582], [7.621, 7.39, 24.538], [7.626, 9.833, 24.587], [5.872, 3.432, 24.166], [5.841, 2.491, 20.399], [7.623, 0.773, 23.062], [2.173, 1.049, 19.083], [7.445, 1.068, 20.575], [4.122, 2.138, 24.534], [7.903, 10.005, 18.746], [4.127, 6.018, 23.061], [9.374, -0.346, 22.773], [4.421, 5.9, 13.659], [4.121, 4.581, 24.592], [0.654, 8.781, 20.882], [2.367, 2.178, 22.581], [0.627, 4.578, 24.596], [9.369, 7.432, 22.581], [5.876, -0.345, 22.769], [7.604, 1.136, 17.399], [9.478, 6.249, 18.951], [7.658, 8.723, 17.11], [2.382, 2.35, 20.556], [7.656, 6.31, 20.919], [3.839, 3.633, 20.165], [5.876, 8.683, 24.159], [5.87, 2.181, 22.578], [4.342, 5.286, 18.972], [7.622, 4.582, 24.596], [9.263, 2.296, 20.409], [8.996, 6.803, 15.371], [0.617, 2.136, 24.537], [9.371, 3.432, 24.171], [5.88, 7.839, 20.456], [5.875, 4.902, 22.777], [2.301, 5.802, 19.13], [7.624, 6.021, 23.066], [4.282, 6.295, 20.843], [2.034, 8.727, 18.824], [2.377, 8.68, 24.159], [0.628, 6.015, 23.064], [5.788, 7.918, 17.064], [2.92, 10.04, 17.026], [2.383, 7.427, 22.574], [7.616, 2.139, 24.539], [4.131, 7.388, 24.532], [9.375, 4.905, 22.784], [2.418, 7.473, 20.445], [4.123, 0.769, 23.059], [0.503, 4.912, 19.08], [0.677, 3.482, 20.432], [7.758, 8.808, 20.453], [0.554, 1.028, 21.032], [0.632, 7.386, 24.531], [6.249, 2.915, 16.049], [2.375, 4.9, 22.774], [9.374, 8.684, 24.164], [4.053, 8.789, 20.683], [0.598, 6.232, 20.928], [0.625, 9.827, 24.59], [7.717, 5.025, 19.279], [0.662, -0.281, 19.468], [4.021, 7.389, 18.174], [2.372, -0.348, 22.77], [0.623, 0.768, 23.064], [2.373, 3.431, 24.167], [8.04, 9.953, 13.556], [5.876, 7.43, 22.574], [4.385, 1.032, 13.946], [9.434, 0.378, 14.21], [6.197, 6.576, 18.765], [3.107, 2.087, 16.176], [7.658, 3.575, 20.783], [2.486, 3.718, 16.434], [3.826, 9.455, 12.159], [9.537, 0.842, 19.009], [8.466, 2.951, 16.51], [2.739, 6.819, 14.38], [5.989, 4.026, 19.004], [8.266, 9.315, 11.945], [4.159, 1.135, 20.944], [1.428, 7.484, 16.329], [3.559, 0.456, 15.575], [2.496, 10.072, 14.381], [3.68, 6.964, 11.34], [4.978, 4.625, 15.084], [5.232, 0.087, 16.258], [9.708, 8.884, 18.697], [9.056, 2.08, 14.491], [3.964, -0.197, 19.141], [10.017, 10.113, 15.613], [6.324, 6.316, 15.849], [3.944, 4.512, 17.134], [7.97, 4.462, 14.766], [8.049, 4.985, 17.164], [9.831, 8.269, 16.536], [2.782, 8.246, 17.116], [9.205, 3.558, 18.775], [8.762, 3.764, 12.99], [2.595, 4.645, 14.972], [5.924, 1.507, 17.003]]}, "run_times": ["melt and quench of 2 cells with the learned potential PET-MAD, 64 runs (177 atoms): 4,263 to 6,006 s each on 4 vCPUs (AMD EPYC).", "r²SCAN relaxation, 127 runs (177 atoms): 154 to 1,325 s each on 16 vCPUs (AMD EPYC, Intel Xeon).", "HSE06 single point, 4 runs (177 atoms): 616 to 988 s each on 16 vCPUs (AMD EPYC, Intel Xeon).", "r²SCAN relaxation (177 atoms): 655 s on 16 vCPUs (Intel Xeon)."]}